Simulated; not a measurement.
{"formula": "SrCrIrO6", "space_group": "P312", "property": "Mössbauer parameters", "of": {"nucleus": "193Ir"}, "method": {"name": "r²SCAN", "program": "dft", "known_error": "These runs use the DFT code's usual PAW data, as the ground state did."}, "notes": ["The hyperfine field rests on the calculated magnetic order, leaves out its orbital and dipolar parts, which can be as large, and isn't given as a value. It has hardly been tested at this nucleus, and may be several times off.", "Spin–orbit coupling is left out, which can move the gradients at and beside Ir. In our tests it moved some heavy elements' by next to nothing, and Bi's in Bi₂Se₃ by over half.", "The gradients are those of the magnetic state, whose order, uneven filling of the orbitals or slight distortion can give a site a gradient or an asymmetry that the structure's symmetry forbids.", "The gradient at Ir depends on how its open d shell is filled, which spin–orbit coupling, left out here, can change. In our tests on four salts of Fe with nearly degenerate d orbitals, the splittings were mostly 1.6 to 3 times too large.", "The remaining notes are on the crystal's structure and ground state.", "The magnetic orders were compared without spin–orbit coupling, which is strong on Ir, and can change which is lowest.", "r²SCAN can choose the wrong magnetic order, or give one to a crystal that really has none."], "caution": "The crystal's structure or ground state is in some doubt; see the notes after the results.", "structure": {"cell": {"a": 5.106, "c": 5.336}, "sites": [["Sr", "1a", 0, 0, 0], ["Cr", "1d", "1/3", "2/3", 0.5], ["Ir", "1f", "2/3", "1/3", 0.5], ["O", "6l", 0.3767, -0.005, 0.6964]], "relaxed_in": "r²SCAN", "starting_structure": "a calculated one from the Alexandria database"}, "values": {"sites": {"Ir": {"isomer_shift_mm_per_s": 0.63, "quadrupole_splitting_mm_per_s": 1.98, "Vzz_1e21_V_per_m2": 12.0, "asymmetry": 0.66, "Vzz_axis": "at 73° to its shortest bond (to O)", "contact_hyperfine_field_T": null}}}, "ground_state": {"method": "r²SCAN", "program": "dft", "energy_above_hull_meV_per_atom": 193, "magnetic_order": "antiferromagnetic"}, "notes_on_the_results": {"notes": ["The parameters are for atoms at rest. Velocities are for the γ ray of 73 keV. The splitting has the sign of eQVzz, for the ground level's tabulated quadrupole moment Q of +751 mb (Stone, IAEA, INDC(NDS)-0833, 2021).", "At Ir the calculation gives a contact hyperfine field of size 71.0 T.", "By Löwdin's projections in the DFT code, Ir's d orbitals hold 6.62 electrons, and dxy + dx²−y² − (dxz + dyz)/2 − dz² is −0.03, with z along the axis of Vzz. These counts move charge from anions to cations, so they compare only between sites with like neighbours, and to about 0.03 electron. A positive imbalance makes Vzz more positive, but uneven p orbitals, which aren't counted, often outweigh it.", "The isomer shift is against Ir metal, from the density at the nucleus by a straight line that is fitted to the measured shifts of 7 sites. So few sites make the known error itself unsure, and five of them are complex ions, which we calculated in salts of our own choice.", "The remaining notes are on the crystal's structure and ground state.", "In its magnetic order, a distortion strains the crystal by up to 1.3% and shifts atoms by up to 0.05 Å, which is averaged out in the structure that is given.", "The ground state's band edges weren't searched for again with spin–orbit coupling, so its gap with that may be too wide.", "Without a U, the gap in r²SCAN of a compound with moments on an open d shell can be several times too narrow."]}, "run_times": {"this_property": ["r²SCAN single point with electric field gradients (36 atoms, 300 k-points, spin-polarised): 5.9 min on 16 vCPUs (Intel Xeon).", "r²SCAN single point (36 atoms, 300 k-points, spin-polarised): 3.7 min on 16 vCPUs (AMD EPYC).", "Together these used 2.6 vCPU-hours."]}}